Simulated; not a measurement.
{"formula": "CsUO3F", "space_group": "P2_1/m", "property": "effective masses", "method": {"name": "r²SCAN without spin–orbit coupling or phonons, as the bare bands' conductivity masses, averaged over each edge's carriers at 300 K", "program": "The DFT code and BoltzTraP2 26.3.1"}, "notes": ["A carrier's mass is the harmonic mean over directions.", "The distance to the next band is the least at one k-point, among the states within 0.1 eV of the edge.", "Values are capped at 50 mₑ. A heavier mass is only rough, and the interpolation's noise can make it far too light.", "In reality an actinide's 5f bands are much changed by spin–orbit coupling and by correlation, which are left out, so the figures for any edge that is made of them are only a rough guide.", "Coordinates of k are in the reciprocal axes of the conventional cell.", "The remaining notes are on the crystal's structure and ground state.", "Where empty 5f levels set the gap, that in r²SCAN can be far narrower than a hybrid functional's, and we haven't tested it against measurement.", "With spin–orbit coupling a gap in r²SCAN is usually too narrow, so it needn't be nearer the real one than the gap without."], "caution": "Some of these results are doubtful; see the notes after them.", "structure": {"cell": {"a": 7.639, "b": 3.921, "c": 8.208, "beta": 111.18}, "sites": [["Cs", "2e", 0.194, 0.25, 0.2834], ["U", "2e", 0.338, 0.25, 0.8064], ["O", "2e", 0.1456, 0.25, 0.8909], ["O", "2e", 0.4911, 0.25, 0.6788], ["O", "2e", 0.5309, 0.25, 0.0945], ["F", "2e", 0.829, 0.25, 0.3706]], "relaxed_in": "r²SCAN", "starting_structure": "a calculated one, made by putting other elements into a structure from the Materials Project or the Crystallography Open Database and relaxing it with the learned potential PET-OMat"}, "values": {"electron_mass_mₑ": 18, "electron_masses_by_direction_mₑ": {"along b": 6.3, "along [101]": "over 50", "at 6° from [10−1]": "over 50"}, "electron_density_of_states_mass_mₑ": 26, "effective_density_of_conduction_states_at_300_K_per_cm3": 3.3e+21, "conduction_bottom_at": "near k = (0.41, 0.27, −0.41)", "distance_to_the_next_conduction_band_eV": 0.0, "hole_mass_mₑ": 6.4, "hole_masses_by_direction_mₑ": {"along b": 3.2, "along a": 6.4, "normal to the ab plane": "over 50"}, "hole_density_of_states_mass_mₑ": 7.0, "effective_density_of_valence_states_at_300_K_per_cm3": 4.7e+20, "valence_top_at": "Γ", "distance_to_the_next_valence_band_eV": 0.13}, "ground_state": {"method": "r²SCAN", "program": "dft", "energy_above_hull_meV_per_atom": 26, "magnetic_order": "none"}, "notes_on_the_results": {"notes": ["Electrons, whose edge lies at a point near k = (0.41, 0.27, −0.41): 6.31 mₑ along b, 270 along [101] and over 5100 at 6° from [10−1], with a harmonic mean of 18.5. Their density-of-states mass, with all bands and valleys, is 25.7 mₑ. At the edge's own wavevector, the next band lies 0.07 eV higher. Among the states within 0.1 eV of the edge, that vertical distance falls to zero.", "Holes, whose edge lies at Γ: 3.22 mₑ along b, 6.44 along a and 360 normal to the ab plane, with a harmonic mean of 6.41. Their density-of-states mass, with all bands and valleys, is 7.04 mₑ. At the edge's own wavevector, the next band lies 0.28 eV lower. Among the states within 0.1 eV of the edge, that vertical distance falls to about 0.13 eV.", "HSE06 puts the conduction bottom near k = (0, 0.25, 0), so the electrons' masses may differ from these."], "on_the_method": {"known_error": "We have no test on bands as narrow as its electrons' and holes', whose masses depend strongly on the functional, and whose real carriers often hop as small polarons."}}, "run_times": {"this_property": ["r²SCAN single point with band energies, 4 runs (12 atoms, 48 k-points): from 4 s (bands at 72 k-points) to 22 s (bands at 320 k-points) on 16 vCPUs, summing to 45 s.", "r²SCAN single point with band energies (12 atoms, 48 k-points, bands at 1 k-point): 11 s on 4 vCPUs (Intel Xeon).", "BoltzTraP2, band interpolation and Boltzmann transport (12 atoms, 9 bands, 327 irreducible k-points): 6 s on 4 vCPUs (Intel Xeon).", "Together these used 13 vCPU-minutes."]}}